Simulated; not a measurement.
{"material": "amorphous Al₀.₉Hf₀.₁O₁.₅₅ on Si₃Ge", "family": "amorphous insulators on silicon, germanium and other cubic channels", "design": {"channel": "Si3Ge", "host": "Al", "guest": "Hf", "share": 0.1, "nitrogen": 0}, "what": "one periodic stack of amorphous Al₀.₉Hf₀.₁O₁.₅₅ and Si₃Ge(001), with two interfaces", "formula": "Al48Hf5Ge24O98Si64", "method": "A stack is periodic, with two abrupt interfaces on Si₃Ge(001), and has no native oxide, interlayer, hydrogen or fixed charge. The insulator has just enough extra anions to take the electrons of the faces' cut bonds. The channel is an unstrained, ordered cell of eight atoms, and not a random alloy. The insulator was melted and quenched between the faces by the learned potential PET-MAD, with every mass set to 25 u, under restraints that keep the channel whole, its back bonds free of anions, the anions apart and the film unpolarised. Then r²SCAN relaxed it for up to about eight steps at one k-point, with the channel's inner planes held, and lined up the two sides by the potentials at their atoms. The insulator's edges are medians over 6 cells of the glass alone, which PET-MAD quenched and r²SCAN relaxed. They are from PBE0 with 1/ε∞ of exact exchange, in one snapshot of PET-MAD's zero-point and 300 K vibrations. The channel's edges are HSE06's at r²SCAN's lattice, with the valence edge raised as spin–orbit coupling raises r²SCAN's. The code is our DFT code, but for the channel's lattice and spin–orbit shift and the glass's ε∞, which are VASP's.", "check_against_measurements": {"summary": "This method failed its check, against internal photoemission from one group on 12 channels and photoemission from seven groups on silicon. Between channels, a change in the insulator's conduction edge over the channel's valence edge was 0.68 eV off (root mean square), where 0.5 was allowed and predicting no change gives 0.70. A change of insulator was 0.69 eV off for electrons, against 0.64, and 0.87 for holes, against 0.92. Without silica, both were about twice as far off as predicting no change. Against internal photoemission, the conduction edges of insulators other than silica lay 0.5 eV too low on silicon, on average, and 0.5 eV too high on germanium. Barriers for holes were 0.7 eV too high on average, and Al₂O₃'s and HfO₂'s on silicon 0.9 to 2.3 eV too high. Nine of the alloy channels weren't compared, SiGe among them. The channel's gap, which the barrier for electrons subtracts, is unchecked, as are the density, the permittivity and the bonds.", "properties": {}}, "caveats": ["The potential feels no long-range field, and it sets where the ions near the interface end up, and so the interface's dipole. Melting eight pairs again in r²SCAN moved their mean barriers by up to 0.7 eV, and the standard errors leave that out.", "A stack has a gap if r²SCAN gives it over 0.3 eV at its one k-point. The others are averaged in, and the mean is unsound if they are the majority.", "By our own rule, a cell is partly crystallised if its cations' strongest Bragg peak is over half a perfect crystal's. Glassy ones have 0.15 to 0.4 of it, and some lie between.", "The hybrid's gaps of these glasses can miss those of real films by about 2 eV either way. Silica's is 9.9 eV against a measured 8.9 (Afanas'ev and Stesmans, 2000)."], "against_photoemission": "This very pair wasn't compared. In the check's Al₂O₃ on Si, the insulator's conduction edge over the channel's valence edge is 1.37 eV below the median of 4 series of measurements (whose values span 0.6 eV), and the barrier for holes is 1.87 eV above the median of 6 series of measurements (whose values span 1.0 eV). This design may miss by another amount.", "this_stack": {"electron_barrier_ev": null, "hole_barrier_ev": null, "r2scan_gap_at_one_k_point_ev": 1.101}, "mean_of_all_stacks": {"electron_barrier_ev": null, "hole_barrier_ev": null, "percent_with_a_gap": 100.0}, "partly_crystallised": false, "strongest_bragg_peak_of_the_cations": 0.222, "mean_atom_of_the_channel_faces": {"bonds_to_insulator_anions": 2.0, "bonds_to_insulator_cations": 0.125, "bonds_along_the_face": 0.0, "share_with_under_four_bonds": 0.062}, "largest_force_left_ev_angstrom": 0.118, "quench_ps": 13.8, "structure_from_learned_potential": {"lattice_angstrom": [[10.99, 0.0, 0.0], [0.0, 10.99, 0.0], [0.0, 0.0, 31.16]], "sites_fractional": [["Si", 0.0337, 0.0132, 0.4479], ["Si", 0.2338, 0.224, 0.4415], ["Si", 0.9649, 0.4812, 0.4425], ["Si", 0.2744, 0.7806, 0.4464], ["Si", 0.4819, 0.9868, 0.4355], ["Si", 0.7696, 0.266, 0.434], ["Si", 0.5382, 0.5132, 0.4414], ["Si", 0.7251, 0.7361, 0.4475], ["Ge", 0.1207, 0.3735, 0.4018], ["Si", 0.3738, 0.1289, 0.3946], ["Ge", 0.1265, 0.8713, 0.3997], ["Si", 0.3781, 0.6243, 0.4046], ["Ge", 0.6303, 0.3765, 0.392], ["Si", 0.8871, 0.1176, 0.4004], ["Ge", 0.6265, 0.8701, 0.3978], ["Si", 0.8725, 0.6352, 0.401], ["Si", 0.0001, 0.2485, 0.354], ["Ge", 0.2491, 0.9989, 0.3521], ["Si", 0.9995, 0.7501, 0.3548], ["Ge", 0.2515, 0.5016, 0.3567], ["Si", 0.4987, 0.2511, 0.3517], ["Ge", 0.7548, 0.0, 0.3545], ["Si", 0.497, 0.7453, 0.3544], ["Ge", 0.7571, 0.5096, 0.3514], ["Si", 0.1236, 0.1264, 0.3086], ["Si", 0.3764, 0.3736, 0.3086], ["Si", 0.1236, 0.6264, 0.3086], ["Si", 0.3764, 0.8736, 0.3086], ["Si", 0.6236, 0.1264, 0.3086], ["Si", 0.8764, 0.3736, 0.3086], ["Si", 0.6236, 0.6264, 0.3086], ["Si", 0.8764, 0.8736, 0.3086], ["Si", 0.9986, 0.0014, 0.2655], ["Si", 0.2514, 0.2486, 0.2655], ["Si", 0.9986, 0.5014, 0.2655], ["Si", 0.2514, 0.7486, 0.2655], ["Si", 0.4986, 0.0014, 0.2655], ["Si", 0.7514, 0.2486, 0.2655], ["Si", 0.4986, 0.5014, 0.2655], ["Si", 0.7514, 0.7486, 0.2655], ["Ge", 0.1236, 0.3736, 0.2214], ["Si", 0.3764, 0.1264, 0.2214], ["Ge", 0.1236, 0.8736, 0.2214], ["Si", 0.3764, 0.6264, 0.2214], ["Ge", 0.6236, 0.3736, 0.2214], ["Si", 0.8764, 0.1264, 0.2214], ["Ge", 0.6236, 0.8736, 0.2214], ["Si", 0.8764, 0.6264, 0.2214], ["Si", 0.9986, 0.2486, 0.1764], ["Ge", 0.2514, 0.0014, 0.1764], ["Si", 0.9986, 0.7486, 0.1764], ["Ge", 0.2514, 0.5014, 0.1764], ["Si", 0.4986, 0.2486, 0.1764], ["Ge", 0.7514, 0.0014, 0.1764], ["Si", 0.4986, 0.7486, 0.1764], ["Ge", 0.7514, 0.5014, 0.1764], ["Si", 0.1236, 0.1264, 0.1323], ["Si", 0.3764, 0.3736, 0.1323], ["Si", 0.1236, 0.6264, 0.1323], ["Si", 0.3764, 0.8736, 0.1323], ["Si", 0.6236, 0.1264, 0.1323], ["Si", 0.8764, 0.3736, 0.1323], ["Si", 0.6236, 0.6264, 0.1323], ["Si", 0.8764, 0.8736, 0.1323], ["Si", 0.0008, 0.0006, 0.0884], ["Si", 0.2585, 0.2474, 0.0885], ["Si", 0.0011, 0.5005, 0.0887], ["Si", 0.2511, 0.7567, 0.0871], ["Si", 0.4928, 0.0016, 0.0864], ["Si", 0.7441, 0.2533, 0.0909], ["Si", 0.4953, 0.5032, 0.0882], ["Si", 0.747, 0.754, 0.0891], ["Ge", 0.1477, 0.3879, 0.0458], ["Si", 0.3679, 0.1233, 0.0394], ["Ge", 0.1346, 0.892, 0.0407], ["Si", 0.3852, 0.6388, 0.0432], ["Ge", 0.6144, 0.3705, 0.0444], ["Si", 0.8641, 0.1248, 0.0487], ["Ge", 0.6134, 0.8669, 0.0418], ["Si", 0.8851, 0.6404, 0.0481], ["Si", 0.0492, 0.2683, 0.9962], ["Ge", 0.2375, 0.0195, 0.9817], ["Si", 0.0218, 0.7444, 0.0017], ["Ge", 0.2434, 0.5391, 0.9973], ["Si", 0.5213, 0.2217, 0.9976], ["Ge", 0.7331, 0.0096, 0.0018], ["Si", 0.5203, 0.7262, 0.9922], ["Ge", 0.7408, 0.5243, 0.0089], ["Al", 0.0246, 0.2071, 0.9155], ["Al", 0.0683, 0.7183, 0.9166], ["O", 0.5595, 0.2324, 0.5495], ["O", 0.28, 0.06, 0.6415], ["O", 0.6772, 0.9774, 0.8631], ["O", 0.2795, 0.4296, 0.724], ["O", 0.8597, 0.0222, 0.7343], ["Al", 0.1566, 0.1475, 0.7708], ["Hf", 0.5142, 0.0416, 0.5438], ["O", 0.9774, 0.5288, 0.4944], ["O", 0.5491, 0.2846, 0.7921], ["O", 0.7089, 0.5439, 0.7577], ["Al", 0.434, 0.9966, 0.746], ["O", 0.6513, 0.2764, 0.8734], ["O", 0.6889, 0.2265, 0.4743], ["Al", 0.8356, 0.5545, 0.6758], ["Al", 0.5742, 0.8767, 0.8369], ["O", 0.6148, 0.7428, 0.8147], ["O", 0.2958, 0.5077, 0.9457], ["Al", 0.9203, 0.4431, 0.9216], ["Al", 0.3727, 0.5406, 0.5938], ["Al", 0.885, 0.4748, 0.5422], ["O", 0.2376, 0.5629, 0.7939], ["O", 0.4701, 0.2636, 0.6355], ["O", 0.735, 0.6797, 0.6544], ["Al", 0.6105, 0.6666, 0.7671], ["Al", 0.635, 0.3257, 0.5128], ["O", 0.706, 0.2265, 0.7117], ["O", 0.3042, 0.0427, 0.7777], ["O", 0.9949, 0.5745, 0.9018], ["O", 0.0815, 0.4008, 0.6636], ["Al", 0.877, 0.5342, 0.7672], ["Al", 0.4273, 0.0972, 0.6531], ["Al", 0.658, 0.8096, 0.672], ["O", 0.0904, 0.7832, 0.7753], ["O", 0.5271, 0.0411, 0.6127], ["O", 0.9025, 0.8439, 0.5704], ["O", 0.304, 0.2833, 0.4814], ["Al", 0.3591, 0.6576, 0.81], ["O", 0.4029, 0.1277, 0.8512], ["Al", 0.9932, 0.3081, 0.6983], ["O", 0.7527, 0.4013, 0.5356], ["Hf", 0.6854, 0.3487, 0.7592], ["O", 0.8858, 0.9301, 0.8193], ["O", 0.9749, 0.7842, 0.8719], ["Al", 0.7919, 0.3496, 0.8538], ["Al", 0.1229, 0.6284, 0.7627], ["O", 0.8304, 0.6012, 0.5716], ["O", 0.3801, 0.8832, 0.4458], ["O", 0.9512, 0.1547, 0.6803], ["O", 0.7342, 0.1735, 0.636], ["O", 0.6291, 0.1269, 0.987], ["O", 0.3779, 0.6075, 0.6861], ["Al", 0.8737, 0.6386, 0.8676], ["Al", 0.7903, 0.1033, 0.6885], ["O", 0.1028, 0.1505, 0.9694], ["O", 0.4868, 0.0779, 0.7036], ["Al", 0.4262, 0.4984, 0.7253], ["Al", 0.1081, 0.5634, 0.5284], ["O", 0.5541, 0.4092, 0.7104], ["O", 0.8236, 0.3945, 0.8006], ["O", 0.2127, 0.7685, 0.9111], ["Al", 0.2214, 0.0893, 0.5913], ["O", 0.9991, 0.9465, 0.4927], ["O", 0.9116, 0.3067, 0.8882], ["O", 0.7582, 0.7217, 0.8982], ["O", 0.696, 0.9894, 0.5602], ["O", 0.1749, 0.9378, 0.5641], ["O", 0.7799, 0.9635, 0.9506], ["O", 0.5101, 0.4325, 0.4872], ["O", 0.4641, 0.5927, 0.7703], ["Hf", 0.5895, 0.1439, 0.8286], ["O", 0.0399, 0.4923, 0.7678], ["O", 0.0722, 0.706, 0.5535], ["Al", 0.7529, 0.8422, 0.5462], ["Al", 0.213, 0.5128, 0.6792], ["Al", 0.4306, 0.7572, 0.6944], ["O", 0.8979, 0.6463, 0.7211], ["Al", 0.3638, 0.7764, 0.9015], ["O", 0.9184, 0.229, 0.0155], ["O", 0.3235, 0.8131, 0.8012], ["O", 0.2323, 0.2775, 0.8028], ["O", 0.0083, 0.8718, 0.6766], ["Al", 0.3515, 0.4147, 0.5056], ["O", 0.1436, 0.6428, 0.7055], ["O", 0.1494, 0.2311, 0.592], ["O", 0.4371, 0.8753, 0.5537], ["O", 0.1544, 0.197, 0.8807], ["O", 0.3858, 0.3655, 0.8772], ["O", 0.0985, 0.2711, 0.7391], ["O", 0.7944, 0.4883, 0.9553], ["Al", 0.6886, 0.5826, 0.9204], ["Al", 0.0408, 0.8718, 0.5394], ["O", 0.6516, 0.752, 0.5767], ["O", 0.7841, 0.5006, 0.8777], ["O", 0.021, 0.3472, 0.9524], ["O", 0.4836, 0.2785, 0.9523], ["O", 0.9736, 0.7924, 0.9555], ["O", 0.7324, 0.4625, 0.6375], ["O", 0.8668, 0.3718, 0.4495], ["Al", 0.3871, 0.5146, 0.9013], ["O", 0.3369, 0.6939, 0.5804], ["Al", 0.8757, 0.0649, 0.7889], ["O", 0.5503, 0.4983, 0.9112], ["O", 0.7293, 0.954, 0.6622], ["O", 0.1371, 0.1189, 0.4578], ["Al", 0.1243, 0.3773, 0.6086], ["O", 0.1833, 0.9641, 0.842], ["O", 0.2444, 0.5273, 0.5071], ["O", 0.248, 0.4863, 0.6234], ["O", 0.2319, 0.779, 0.4967], ["O", 0.1213, 0.0099, 0.7397], ["O", 0.5262, 0.5807, 0.6022], ["O", 0.8978, 0.6525, 0.8108], ["O", 0.9655, 0.634, 0.6424], ["O", 0.528, 0.9858, 0.7945], ["O", 0.583, 0.7648, 0.721], ["Al", 0.2861, 0.8191, 0.5481], ["Hf", 0.8296, 0.9143, 0.8941], ["Al", 0.532, 0.3373, 0.9044], ["Al", 0.4289, 0.2634, 0.5804], ["O", 0.8661, 0.4133, 0.7093], ["Al", 0.2933, 0.2473, 0.8547], ["Hf", 0.6355, 0.3201, 0.6594], ["O", 0.3827, 0.4051, 0.5615], ["O", 0.0372, 0.4583, 0.5674], ["O", 0.7558, 0.1654, 0.8014], ["O", 0.1127, 0.6339, 0.9833], ["Al", 0.0023, 0.0074, 0.7035], ["Al", 0.4937, 0.7552, 0.5916], ["O", 0.5069, 0.8058, 0.6465], ["Al", 0.9722, 0.7988, 0.8142], ["Al", 0.176, 0.3959, 0.7687], ["O", 0.9634, 0.0595, 0.8947], ["O", 0.0212, 0.1275, 0.8049], ["Al", 0.9462, 0.696, 0.5913], ["O", 0.4379, 0.8864, 0.869], ["O", 0.526, 0.0347, 0.4817], ["O", 0.3547, 0.1311, 0.5608], ["Al", 0.6839, 0.0349, 0.6151], ["O", 0.7612, 0.7975, 0.4926], ["O", 0.3467, 0.868, 0.7226], ["O", 0.6369, 0.6342, 0.9777], ["Al", 0.2203, 0.8919, 0.7635], ["Al", 0.008, 0.7208, 0.6882], ["O", 0.6339, 0.6192, 0.4571], ["Al", 0.0766, 0.0689, 0.854], ["O", 0.3831, 0.64, 0.8668], ["Al", 0.6889, 0.602, 0.6047], ["Al", 0.3406, 0.9747, 0.8332], ["O", 0.4556, 0.7602, 0.9478]]}, "structure_after_r2scan": {"lattice_angstrom": [[10.99, 0.0, 0.0], [0.0, 10.99, 0.0], [0.0, 0.0, 31.16]], "sites_fractional": [["Si", 0.0326, 0.0115, 0.4466], ["Si", 0.2317, 0.2215, 0.4408], ["Si", 0.9628, 0.4775, 0.4413], ["Si", 0.2749, 0.7781, 0.4454], ["Si", 0.48, 0.9846, 0.4351], ["Si", 0.7683, 0.2635, 0.4332], ["Si", 0.5378, 0.5105, 0.4411], ["Si", 0.7246, 0.7319, 0.4462], ["Ge", 0.1203, 0.3724, 0.4016], ["Si", 0.3735, 0.1281, 0.395], ["Ge", 0.1261, 0.8691, 0.3993], ["Si", 0.378, 0.6214, 0.4048], ["Ge", 0.6289, 0.3743, 0.3917], ["Si", 0.886, 0.1156, 0.4005], ["Ge", 0.6254, 0.8694, 0.3979], ["Si", 0.8727, 0.6336, 0.4008], ["Si", 0.9988, 0.2471, 0.3538], ["Ge", 0.2493, 0.9985, 0.3519], ["Si", 0.9988, 0.7491, 0.354], ["Ge", 0.2513, 0.5008, 0.3561], ["Si", 0.4972, 0.2495, 0.3512], ["Ge", 0.7541, 0.9994, 0.354], ["Si", 0.4965, 0.7443, 0.3542], ["Ge", 0.7562, 0.5087, 0.3511], ["Si", 0.1236, 0.1264, 0.3086], ["Si", 0.3764, 0.3736, 0.3086], ["Si", 0.1236, 0.6264, 0.3086], ["Si", 0.3764, 0.8736, 0.3086], ["Si", 0.6236, 0.1264, 0.3086], ["Si", 0.8764, 0.3736, 0.3086], ["Si", 0.6236, 0.6264, 0.3086], ["Si", 0.8764, 0.8736, 0.3086], ["Si", 0.9986, 0.0014, 0.2655], ["Si", 0.2514, 0.2486, 0.2655], ["Si", 0.9986, 0.5014, 0.2655], ["Si", 0.2514, 0.7486, 0.2655], ["Si", 0.4986, 0.0014, 0.2655], ["Si", 0.7514, 0.2486, 0.2655], ["Si", 0.4986, 0.5014, 0.2655], ["Si", 0.7514, 0.7486, 0.2655], ["Ge", 0.1236, 0.3736, 0.2214], ["Si", 0.3764, 0.1264, 0.2214], ["Ge", 0.1236, 0.8736, 0.2214], ["Si", 0.3764, 0.6264, 0.2214], ["Ge", 0.6236, 0.3736, 0.2214], ["Si", 0.8764, 0.1264, 0.2214], ["Ge", 0.6236, 0.8736, 0.2214], ["Si", 0.8764, 0.6264, 0.2214], ["Si", 0.9986, 0.2486, 0.1764], ["Ge", 0.2514, 0.0014, 0.1764], ["Si", 0.9986, 0.7486, 0.1764], ["Ge", 0.2514, 0.5014, 0.1764], ["Si", 0.4986, 0.2486, 0.1764], ["Ge", 0.7514, 0.0014, 0.1764], ["Si", 0.4986, 0.7486, 0.1764], ["Ge", 0.7514, 0.5014, 0.1764], ["Si", 0.1236, 0.1264, 0.1323], ["Si", 0.3764, 0.3736, 0.1323], ["Si", 0.1236, 0.6264, 0.1323], ["Si", 0.3764, 0.8736, 0.1323], ["Si", 0.6236, 0.1264, 0.1323], ["Si", 0.8764, 0.3736, 0.1323], ["Si", 0.6236, 0.6264, 0.1323], ["Si", 0.8764, 0.8736, 0.1323], ["Si", 0.0006, 0.0013, 0.088], ["Si", 0.2592, 0.2465, 0.0886], ["Si", 0.0023, 0.4988, 0.0885], ["Si", 0.251, 0.756, 0.087], ["Si", 0.4939, 0.9988, 0.0864], ["Si", 0.7445, 0.2517, 0.0909], ["Si", 0.4959, 0.5009, 0.0883], ["Si", 0.7479, 0.7518, 0.0889], ["Ge", 0.1452, 0.3828, 0.0452], ["Si", 0.3665, 0.119, 0.0404], ["Ge", 0.132, 0.8893, 0.0406], ["Si", 0.3822, 0.6339, 0.0431], ["Ge", 0.6136, 0.3662, 0.044], ["Si", 0.8626, 0.1234, 0.0483], ["Ge", 0.614, 0.8626, 0.0412], ["Si", 0.8839, 0.636, 0.0472], ["Si", 0.0458, 0.2626, 0.9957], ["Ge", 0.2379, 0.0151, 0.9828], ["Si", 0.02, 0.7407, 0.0014], ["Ge", 0.2417, 0.5341, 0.9971], ["Si", 0.5194, 0.2153, 0.9986], ["Ge", 0.7331, 0.0063, 0.0025], ["Si", 0.5192, 0.7189, 0.9926], ["Ge", 0.7403, 0.5168, 0.0095], ["Al", 0.0238, 0.1963, 0.9154], ["Al", 0.0687, 0.7059, 0.9176], ["O", 0.5586, 0.2259, 0.5491], ["O", 0.2782, 0.0534, 0.6401], ["O", 0.6768, 0.9651, 0.8634], ["O", 0.2764, 0.4175, 0.7232], ["O", 0.8576, 0.0118, 0.7345], ["Al", 0.1534, 0.1348, 0.7703], ["Hf", 0.5137, 0.035, 0.5432], ["O", 0.9778, 0.5239, 0.4933], ["O", 0.5476, 0.2718, 0.7922], ["O", 0.7071, 0.5325, 0.7572], ["Al", 0.4316, 0.9843, 0.7454], ["O", 0.6482, 0.2644, 0.8736], ["O", 0.688, 0.223, 0.4735], ["Al", 0.8318, 0.5418, 0.6745], ["Al", 0.5751, 0.8648, 0.8367], ["O", 0.616, 0.7318, 0.8138], ["O", 0.2934, 0.5015, 0.9454], ["Al", 0.9153, 0.4315, 0.9209], ["Al", 0.3692, 0.5346, 0.5927], ["Al", 0.8835, 0.4696, 0.5409], ["O", 0.2338, 0.5493, 0.7934], ["O", 0.4703, 0.2547, 0.6351], ["O", 0.7314, 0.6685, 0.6537], ["Al", 0.6076, 0.6545, 0.7666], ["Al", 0.6339, 0.3198, 0.5123], ["O", 0.7013, 0.2123, 0.7118], ["O", 0.3024, 0.0301, 0.7771], ["O", 0.9924, 0.5638, 0.9029], ["O", 0.0804, 0.3884, 0.6626], ["Al", 0.8735, 0.5246, 0.7681], ["Al", 0.4252, 0.0881, 0.6525], ["Al", 0.6547, 0.7982, 0.6714], ["O", 0.0879, 0.7698, 0.775], ["O", 0.5253, 0.0325, 0.6124], ["O", 0.9015, 0.8382, 0.5695], ["O", 0.3013, 0.2791, 0.4813], ["Al", 0.3552, 0.6443, 0.8095], ["O", 0.4007, 0.1152, 0.8508], ["Al", 0.9904, 0.2945, 0.6965], ["O", 0.7517, 0.3943, 0.5357], ["Hf", 0.6821, 0.3364, 0.7587], ["O", 0.8849, 0.9174, 0.8194], ["O", 0.9743, 0.7713, 0.8722], ["Al", 0.7892, 0.336, 0.8534], ["Al", 0.1195, 0.6151, 0.762], ["O", 0.8285, 0.5962, 0.5703], ["O", 0.3785, 0.8827, 0.4474], ["O", 0.9487, 0.1405, 0.6794], ["O", 0.7332, 0.1634, 0.6358], ["O", 0.6269, 0.1208, 0.9869], ["O", 0.3759, 0.5956, 0.6857], ["Al", 0.8724, 0.6277, 0.8682], ["Al", 0.7874, 0.0918, 0.6885], ["O", 0.098, 0.1423, 0.9698], ["O", 0.4832, 0.0668, 0.7031], ["Al", 0.4234, 0.4863, 0.7247], ["Al", 0.1074, 0.5581, 0.5275], ["O", 0.5524, 0.3979, 0.71], ["O", 0.8199, 0.3838, 0.8004], ["O", 0.212, 0.759, 0.9104], ["Al", 0.2189, 0.0823, 0.59], ["O", 0.9987, 0.9433, 0.4915], ["O", 0.9086, 0.2931, 0.888], ["O", 0.7562, 0.7088, 0.8989], ["O", 0.6948, 0.9832, 0.5596], ["O", 0.1729, 0.9308, 0.5631], ["O", 0.7778, 0.9575, 0.9509], ["O", 0.5095, 0.4288, 0.4868], ["O", 0.4616, 0.5793, 0.7702], ["Hf", 0.5881, 0.1311, 0.8288], ["O", 0.0355, 0.4791, 0.7666], ["O", 0.0702, 0.7001, 0.5528], ["Al", 0.7518, 0.8363, 0.5453], ["Al", 0.2103, 0.5009, 0.6783], ["Al", 0.4276, 0.7459, 0.6936], ["O", 0.8952, 0.6311, 0.7203], ["Al", 0.3636, 0.7645, 0.9011], ["O", 0.9124, 0.2284, 0.0142], ["O", 0.3206, 0.7993, 0.8003], ["O", 0.2296, 0.2647, 0.8021], ["O", 0.0031, 0.859, 0.6766], ["Al", 0.3512, 0.4096, 0.5052], ["O", 0.1399, 0.6301, 0.7048], ["O", 0.1448, 0.223, 0.5906], ["O", 0.4357, 0.8679, 0.5522], ["O", 0.1528, 0.1854, 0.8802], ["O", 0.3831, 0.3534, 0.8773], ["O", 0.0949, 0.2578, 0.7381], ["O", 0.7913, 0.477, 0.9557], ["Al", 0.6861, 0.5707, 0.921], ["Al", 0.0389, 0.8658, 0.5378], ["O", 0.6507, 0.7475, 0.5765], ["O", 0.7844, 0.4872, 0.8781], ["O", 0.0204, 0.3399, 0.9514], ["O", 0.4794, 0.2695, 0.9528], ["O", 0.9714, 0.7877, 0.9548], ["O", 0.7274, 0.4531, 0.6353], ["O", 0.8645, 0.3694, 0.4495], ["Al", 0.3855, 0.5029, 0.9011], ["O", 0.3332, 0.6887, 0.5804], ["Al", 0.8738, 0.052, 0.7893], ["O", 0.5486, 0.4865, 0.9111], ["O", 0.7255, 0.9434, 0.662], ["O", 0.135, 0.117, 0.4575], ["Al", 0.121, 0.3693, 0.6073], ["O", 0.1816, 0.9527, 0.8406], ["O", 0.2457, 0.5234, 0.5075], ["O", 0.2448, 0.4787, 0.6224], ["O", 0.2291, 0.7732, 0.4955], ["O", 0.1183, 0.997, 0.7394], ["O", 0.5233, 0.5755, 0.5997], ["O", 0.8968, 0.6403, 0.8113], ["O", 0.9623, 0.6235, 0.6411], ["O", 0.5258, 0.9736, 0.7942], ["O", 0.5796, 0.7518, 0.7204], ["Al", 0.284, 0.8124, 0.5471], ["Hf", 0.8305, 0.9024, 0.8957], ["Al", 0.5291, 0.3254, 0.9047], ["Al", 0.4283, 0.2562, 0.5799], ["O", 0.86, 0.3969, 0.7051], ["Al", 0.2916, 0.2353, 0.8542], ["Hf", 0.636, 0.3096, 0.659], ["O", 0.382, 0.3979, 0.5612], ["O", 0.035, 0.4523, 0.5663], ["O", 0.755, 0.1534, 0.8023], ["O", 0.1129, 0.6326, 0.982], ["Al", 0.9991, 0.9949, 0.7032], ["Al", 0.4916, 0.7485, 0.5905], ["O", 0.5039, 0.7956, 0.6459], ["Al", 0.9717, 0.7869, 0.8147], ["Al", 0.1722, 0.3825, 0.7678], ["O", 0.9633, 0.0477, 0.8949], ["O", 0.019, 0.1151, 0.8048], ["Al", 0.9446, 0.6901, 0.5906], ["O", 0.4369, 0.8736, 0.8679], ["O", 0.5266, 0.0322, 0.4812], ["O", 0.3538, 0.1241, 0.5603], ["Al", 0.6818, 0.0256, 0.6147], ["O", 0.7597, 0.7932, 0.4917], ["O", 0.3434, 0.8561, 0.7218], ["O", 0.6345, 0.6246, 0.9783], ["Al", 0.2177, 0.8793, 0.7631], ["Al", 0.0041, 0.7077, 0.6875], ["O", 0.633, 0.6158, 0.4572], ["Al", 0.0749, 0.0563, 0.854], ["O", 0.3815, 0.6278, 0.8661], ["Al", 0.6865, 0.5947, 0.6031], ["Al", 0.3393, 0.962, 0.8324], ["O", 0.4567, 0.7509, 0.9473]]}, "definitions": "The barrier for holes is the channel's valence edge less the insulator's, and that for electrons is the insulator's conduction edge less the channel's. By our own rule, the glass's valence edge passes over one filled level for every 20 anions, which in oxides usually puts it 0.2 to 0.7 eV under the highest, and with nitrogen can put it further. Its conduction edge passes over up to as many empty levels that are spread over fewer than ten atoms.", "notes_on_the_results": {"why_null": "On silicon, melts by this potential put the conduction edges of Al₂O₃, AlN and ZrO₂ 0.9 to 1.7 eV below those from internal photoemission. Si₃Ge wasn't compared, but its faces are mostly silicon, so its barriers are left null too where the cations are mostly Al or mostly Zr."}, "run_times": ["r²SCAN and HSE06 on the channel's crystal in our DFT code (8 atoms): 120 s on 16 vCPUs (Intel Xeon).", "melt, quench and vibrations of the glass with PET-MAD, 6 runs (120 atoms): 1,011 to 3,952 s each on 4 vCPUs (AMD EPYC, Intel Xeon).", "r²SCAN relaxation of the glass in our DFT code, 6 runs (120 atoms): 106 to 282 s each on 16 vCPUs (AMD EPYC, Intel Xeon).", "levels of the glass in our DFT code, once with HSE06 and twice with dielectric-dependent PBE0, 6 runs (120 atoms): 231 to 403 s each on 16 vCPUs (AMD EPYC, Intel Xeon).", "melt and quench of the insulator on the channel with PET-MAD, 10 runs (239 atoms): 522 to 1,319 s each on 16 vCPUs (AMD EPYC, Intel Xeon).", "r²SCAN relaxation of the stack in our DFT code, 10 runs (239 atoms): 131 to 323 s each on 16 vCPUs (AMD EPYC, Intel Xeon)."]}